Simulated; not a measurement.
{"formula": "NiRhCu2", "space_group": "P4mm", "property": "magnetocrystalline anisotropy and orbital moments", "method": {"name": "r²SCAN with spin–orbit coupling, in the projected form, by second variation, summed by tetrahedra", "program": "dft", "known_error": "On 20 ferromagnetic metals in our tests, given their measured structures and orders, it had the measured easy direction for 16 and the anisotropy constant within a factor of two for 10, but another order can reverse its sign. r²SCAN has no unique form for spins that can tilt. On 60 random magnets with small cells, in the DFT code but with smearing, older PAW data and coarser k-meshes, the spin–orbit part in its multicollinear form, which we trust less, differed from the projected form's by a median of 21%, and had the other sign for 6. In the projected form, second variation came within 10% of self-consistent runs for 56 of the 58 of those that had both."}, "notes": ["The anisotropy field is 2K/M, the magnetic hardness is √(K/μ₀M²), and the bound on the energy product is for a coercivity as large as that field.", "The anisotropy is for 0 K, and includes the dipolar energy. We haven't tested the orbital moments against measurements.", "The remaining notes are on the crystal's structure and ground state.", "r²SCAN can give a metal moments that are too large, or that the real one lacks, and can choose the wrong order."], "caution": "The crystal's structure or ground state is in some doubt; see the notes after the results.", "structure": {"cell": {"a": 2.627, "c": 6.922}, "sites": [["Ni", "1a", 0, 0, 0], ["Rh", "1b", 0.5, 0.5, 0.2486], ["Cu", "1a", 0, 0, 0.5186], ["Cu", "1b", 0.5, 0.5, 0.7602]], "relaxed_in": "r²SCAN", "starting_structure": "a calculated one from the Alexandria database"}, "values": {"anisotropy_constant_MJ_per_m3": 1.87, "anisotropy_energy_meV_per_magnetic_atom": 0.28, "easy_axis": "c", "direction_is_clear_of_the_k_point_error": true, "anisotropy_field_T": 13, "magnetic_hardness_parameter": 4.12, "bound_on_the_energy_product_kJ_per_m3": 28, "spin_magnetisation_T": 0.37, "orbital_moments_μB": {"spins along c": {"Ni": 0.059, "Rh": 0.062}, "spins along a": {"Ni": 0.044, "Rh": 0.068}}}, "ground_state": {"method": "r²SCAN", "program": "dft", "energy_above_hull_meV_per_atom": 40, "magnetic_order": "ferromagnetic", "kind_of_order_is_decided_in_this_method": false}, "notes_on_the_results": {"notes": ["Spin–orbit coupling is added to the collinear state by second variation. In r²SCAN the spin moments within atomic spheres are Ni 0.78, Rh 0.81 μB. The magnetic atoms are taken to be those of Ni and Rh.", "The easy axis is c. Spins at right angles to it, along a, cost 0.279 meV per magnetic atom more, so K = 1.87 MJ/m³, to within about 0.17 from the k-points and how they are summed.", "In meV per magnetic atom, the energy along a less that along c is made of +0.285 from spin–orbit coupling in second variation with smearing, +0.000 from removing the smearing and −0.005 from the dipolar fields between the atoms (without a sample's shape). Half the change in each element's spin–orbit energy is Ni +0.067, Rh +0.207, Cu −0.007. That splits what two elements cause together equally between them, and would add up to the first part if second order were exact.", "Orbital moments are means over a site's atoms, projected on orthogonalised (Löwdin) atomic orbitals, in second variation, and positive where parallel to the atom's spin.", "The dipolar part is summed over the spin density of the run without spin–orbit coupling. It leaves out each atom's field on itself, taking an atom to be all the points that lie nearest to it.", "In its projected form, r²SCAN sees the spin density only along the direction that is being tested, so a tilt of the spins away from that direction has no exchange field.", "The finest k-mesh has 8,000 points. The directions' energies are summed on it by tetrahedra, which have no smearing but converge more slowly with the k-mesh. The density, the spin and orbital moments and the elements' shares have a Gaussian smearing of 0.1 eV. The PAW data and the cutoff, of 528 eV, are the defaults of the DFT code.", "The remaining notes are on the crystal's structure and ground state.", "The magnetic order is undecided, since the lowest states are too close to rank with confidence.", "The ground state leaves out spin–orbit coupling, which is strong on Rh, and can change or remove the moments, and with them the order and any gap."]}, "run_times": {"this_property": ["r²SCAN single point (4 atoms, 1,000 k-points, spin-polarised): 11 s on 4 vCPUs (Intel Xeon).", "NumPy and SciPy, dipolar sum over the spin density: 1 s on 4 vCPUs (Intel Xeon).", "r²SCAN single point with force-theorem magnetic anisotropy, continued from the converged state (4 atoms, 1,000 k-points, 8,000-point k-mesh for the non-self-consistent bands, spin-polarised): 91 s on 4 vCPUs (Intel Xeon).", "Together these used 6.9 vCPU-minutes."]}}